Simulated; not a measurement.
{"formula": "Ag3GeF7", "space_group": "Cm", "property": "Seebeck coefficient against doping and temperature", "of": {"carriers": "electrons"}, "method": {"name": "Boltzmann equation at a constant relaxation time, on r²SCAN's bands with spin–orbit coupling", "program": "The DFT code and BoltzTraP2 26.3.1", "known_error": "In our only tests with gaps over 1 eV in r²SCAN, on three oxides and TiCoSb, whose gaps reach 2.2 eV, it fell short of all 14 measured coefficients, typically by a third."}, "notes": ["BoltzTraP2 interpolated the bands from 184 k-points that symmetry leaves distinct, and misses further points near the edges by about 1 meV.", "Each mass is that of one parabolic band with as many electrons and the same conductivity or Seebeck coefficient. Those are of the electrons alone, and count the undoped crystal's own among them.", "The values without an axis are for grains of all orientations side by side. In so low a symmetry the axes are the conductivity's principal ones, which are found anew at each doping and temperature.", "While one sign of carrier conducts, the coefficient depends on how the relaxation time changes with energy, and not on its length. The second set of values has scattering in proportion to the density of states, which in doped crystals missed measurements by more, nearly always falling short, and sometimes had the wrong sign.", "The highest power factor is sought among the dopings of 10¹⁷ to 10²¹ per cm³ that give the coefficient the carriers' own sign, and leave the Fermi level within 0.5 eV of the gap.", "Doping only moves the Fermi level in the static crystal's bands, which is crude at 10²¹ per cm³. Phonon drag and polarons are left out, and whether the crystal can be so doped or so heated isn't calculated.", "The remaining notes are on the crystal's structure and ground state.", "r²SCAN puts Cu's and Ag's filled d levels too high, so such a compound's gap is typically 1 to 2 eV too narrow, and can close."], "caution": "Some of these results are doubtful; see the notes after them.", "structure": {"cell": {"a": 7.933, "b": 7.545, "c": 5.74, "beta": 116.8}, "sites": [["Ag", "2a", 0, 0, 0], ["Ag", "4b", 0.0199, 0.2334, 0.4023], ["Ge", "2a", 0.5078, 0, 0.9138], ["F", "2a", -0.0115, 0, 0.6073], ["F", "2a", 0.3855, 0, 0.1173], ["F", "2a", 0.6434, 0, 0.7306], ["F", "4b", 0.1632, 0.3291, 0.1262], ["F", "4b", 0.359, 0.1709, 0.7092]], "relaxed_in": "r²SCAN", "starting_structure": "a calculated one from the Alexandria database"}, "values": {"net_doping_per_cm3": [1e+18, 1e+19, 1e+20, 1e+21], "seebeck_coefficient_microvolt_per_K": {"300 K": [-425, -232, -79, null], "600 K": [-515, -319, -140, null], "900 K": [-561, -371, -184, null]}, "seebeck_coefficient_with_scattering_by_density_of_states_microvolt_per_K": {"300 K": [-376, -189, -53, null], "600 K": [-467, -272, -102, null], "900 K": [-516, -322, -141, null]}, "seebeck_coefficient_by_axis_microvolt_per_K": {"best conducting": {"300 K": [-424, -232, -79, null], "600 K": [-515, -319, -140, null], "900 K": [-559, -371, -184, null]}, "second": {"300 K": [-425, -233, -79, null], "600 K": [-514, -318, -139, null], "900 K": [-563, -370, -183, null]}, "third": {"300 K": [-425, -233, -79, null], "600 K": [-515, -319, -140, null], "900 K": [-562, -371, -184, null]}}, "conductivity_over_relaxation_time_1e18_per_ohm_m_s": {"300 K": [0.047, 0.47, 4.6, null], "600 K": [0.046, 0.46, 4.5, null], "900 K": [0.047, 0.45, 4.5, null]}, "conductivity_over_relaxation_time_by_axis_1e18_per_ohm_m_s": {"best conducting": {"300 K": [0.049, 0.49, 4.8, null], "600 K": [0.048, 0.48, 4.7, null], "900 K": [0.049, 0.47, 4.6, null]}, "second": {"300 K": [0.049, 0.49, 4.8, null], "600 K": [0.048, 0.48, 4.7, null], "900 K": [0.049, 0.47, 4.6, null]}, "third": {"300 K": [0.044, 0.44, 4.3, null], "600 K": [0.043, 0.43, 4.2, null], "900 K": [0.044, 0.42, 4.2, null]}}, "undoped_seebeck_coefficient_microvolt_per_K": {"900 K": -616}, "undoped_seebeck_coefficient_with_scattering_by_density_of_states_microvolt_per_K": {"900 K": -656}, "undoped_seebeck_coefficient_by_axis_microvolt_per_K": {"best conducting": {"900 K": -510}, "second": {"900 K": -681}, "third": {"900 K": -675}}, "undoped_conductivity_over_relaxation_time_1e18_per_ohm_m_s": {"900 K": 0.0095}, "undoped_conductivity_over_relaxation_time_by_axis_1e18_per_ohm_m_s": {"best conducting": {"900 K": 0.01}, "second": {"900 K": 0.0093}, "third": {"900 K": 0.0086}}, "undoped_carriers_of_each_sign_per_cm3": {"900 K": 2e+17}, "fermi_level_above_the_conduction_band_bottom_eV": {"300 K": [-0.06, 0.0, 0.13, null], "600 K": [-0.18, -0.06, 0.11, null], "900 K": [-0.32, -0.14, 0.08, null]}, "conductivity_mass_in_electron_masses": {"300 K": [0.59, 0.6, 0.61, null], "600 K": [0.61, 0.61, 0.62, null], "900 K": [0.62, 0.62, 0.63, null]}, "seebeck_mass_in_electron_masses": {"300 K": [0.59, 0.59, 0.59, null], "600 K": [0.59, 0.59, 0.59, null], "900 K": [0.59, 0.59, 0.6, null]}, "highest_power_factor_over_relaxation_time_1e10_W_per_m_K2_s": {"300 K": 3.2, "600 K": 8.9, "900 K": 16}, "doping_at_that_power_factor_per_cm3": {"300 K": 4e+19, "600 K": 1e+20, "900 K": 2e+20}, "seebeck_coefficient_at_that_power_factor_microvolt_per_K": {"300 K": -131, "600 K": -132, "900 K": -135}, "gap_of_these_bands_eV": 1.18}, "ground_state": {"method": "r²SCAN", "program": "dft", "energy_above_hull_meV_per_atom": 26, "magnetic_order": "none"}, "notes_on_the_results": {"notes": ["The bands have a gap of 1.18 eV, against a gap of 1.23 eV without spin–orbit coupling.", "Within 0.3 eV of their bottom, the conduction bands have minima at Γ (one valley).", "The undoped values hang on the gap, and the coefficient above all on the assumption that electrons and holes have the same relaxation time. At 300 and 600 K the gap is too wide for the sums to give them.", "A null Seebeck coefficient at one doping is where the Fermi level would lie over 0.5 eV beyond the gap, which wasn't calculated.", "The remaining notes are on the crystal's structure and ground state.", "The crystal's relaxation moved far from the starting structure."]}, "run_times": {"this_property": ["r²SCAN+SOC single point with band energies, 3 runs (11 atoms, 60 k-points): from 11 s (bands at 35 k-points) to 26 s (bands at 117 k-points) on 16 vCPUs (AMD EPYC), summing to 57 s.", "BoltzTraP2, band interpolation and Boltzmann transport (11 atoms, 16 bands, 184 irreducible k-points): 8 s on 4 vCPUs (AMD EPYC).", "BoltzTraP2, band interpolation and search for valleys (11 atoms, 16 bands, 184 irreducible k-points): 3 s on 4 vCPUs (AMD EPYC).", "Together these used 16 vCPU-minutes."]}}